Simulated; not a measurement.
{"formula": "Gd3NbO7", "space_group": "Pc", "property": "magnetic ordering temperature, exchange couplings and magnons", "method": {"name": "r²SCAN fit to collinear orders' energies, with a classical Monte Carlo", "program": "The DFT code and UppASD 6.0.2", "known_error": "Our tests had too few crystals with such spins to give its error."}, "notes": ["These values belong to the calculated collinear order, which may well not be the real one, and another order would have others.", "The couplings are from the energies of collinear orders, with the relaxed crystal held. 22 runs were made, in cells of up to 44 atoms. The k-meshes have 18 to 36 points.", "The model leaves out anisotropy, which can hold a collinear order against a small gain.", "The Curie–Weiss temperature is much rougher than an ordering temperature, and can have the wrong sign where couplings compete.", "A coupling's neighbours are the number of such pairs that an atom of its first site has, on average.", "With the same couplings, quantum spins S would have mean-field and Curie–Weiss temperatures (S + 1)/S times as large as these classical ones.", "The model leaves out the spins' dipolar energy, which matters where they order at a few kelvin.", "An element's sites are numbered as they come in the structure.", "The remaining notes are on the crystal's structure and ground state.", "In a wide-gap oxide of Ti, V, Nb, Ta, Mo or W, the gap in r²SCAN is typically 0 to 15% below the measured edge of absorption, by our tests.", "r²SCAN can choose the wrong magnetic order, or give one to a crystal that really has none."], "caution": "Some of these results are doubtful; see the notes after them.", "structure": {"cell": {"a": 8.136, "b": 5.625, "c": 7.661, "beta": 117.95}, "sites": [["Gd", "2a", 0, -0.0044, 0], ["Gd", "2a", 0.216, 0.4768, 0.925], ["Gd", "2a", 0.4596, 0.0336, 0.3705], ["Nb", "2a", 0.6799, 0.4696, 0.7449], ["O", "2a", 0.1255, 0.1167, 0.8066], ["O", "2a", 0.2082, 0.2859, 0.185], ["O", "2a", 0.4048, 0.2482, 0.6321], ["O", "2a", 0.5115, 0.268, 0.1157], ["O", "2a", 0.6728, 0.349, 0.5101], ["O", "2a", 0.7404, 0.185, 0.9055], ["O", "2a", 0.9183, 0.3873, 0.3539]], "relaxed_in": "r²SCAN", "starting_structure": "a calculated one from the Alexandria database"}, "values": {"neel_temperature_K": null, "mean_field_temperature_K": null, "curie_weiss_temperature_K": -11, "model_keeps_the_order": false, "magnon_bandwidth_meV": null, "mean_spins_with_what_they_induce_μB": {"Gd1": 7.0, "Gd2": 7.0, "Gd3": 7.0}, "chief_couplings": [{"pair": "Gd1–Gd2", "distance_Å": 3.42, "neighbours": 1, "spins": "opposed", "J_meV": -1.16}, {"pair": "Gd1–Gd2", "distance_Å": 3.92, "neighbours": 1, "spins": "parallel", "J_meV": -0.34}, {"pair": "Gd1–Gd2", "distance_Å": 4.14, "neighbours": 1, "spins": "parallel", "J_meV": -0.1}, {"pair": "Gd1–Gd3", "distance_Å": 3.48, "neighbours": 1, "spins": "opposed", "J_meV": -0.03}, {"pair": "Gd1–Gd3", "distance_Å": 4.03, "neighbours": 1, "spins": "parallel", "J_meV": -0.07}, {"pair": "Gd1–Gd3", "distance_Å": 4.3, "neighbours": 1, "spins": "parallel", "J_meV": 0.02}, {"pair": "Gd1–Gd3", "distance_Å": 4.77, "neighbours": 1, "spins": "opposed", "J_meV": -0.03}, {"pair": "Gd2–Gd3", "distance_Å": 3.53, "neighbours": 1, "spins": "opposed", "J_meV": -0.84}, {"pair": "Gd2–Gd3", "distance_Å": 3.62, "neighbours": 1, "spins": "opposed", "J_meV": -0.34}, {"pair": "Gd2–Gd3", "distance_Å": 3.93, "neighbours": 1, "spins": "parallel", "J_meV": -0.13}, {"pair": "Gd2–Gd3", "distance_Å": 4.36, "neighbours": 1, "spins": "parallel", "J_meV": -0.16}, {"pair": "Gd1–Gd1", "distance_Å": 3.83, "neighbours": 2, "spins": "opposed", "J_meV": -0.18}, {"pair": "Gd2–Gd2", "distance_Å": 3.84, "neighbours": 2, "spins": "opposed", "J_meV": -0.35}, {"pair": "Gd3–Gd3", "distance_Å": 3.85, "neighbours": 2, "spins": "opposed", "J_meV": -0.37}]}, "ground_state": {"method": "r²SCAN", "program": "dft", "energy_above_hull_meV_per_atom": 116, "magnetic_order": "antiferromagnetic", "kind_of_order_is_decided_in_this_method": false}, "notes_on_the_results": {"notes": ["They are fitted to E = −Σ J e·e over pairs of unit vectors, so a positive J favours parallel spins. There are 16 couplings, out to 5.6 Å, which take in those of longer bonds. Of the couplings, 2 are too small to tell from none, and taken as none. The fit has no separate term for 2 bonds within that reach, the shortest at 5.62 Å, so their couplings are either missing or taken in by others. The fit misses the energies by 0.00 meV per spin, where those energies span 2.2 meV per spin.", "All of one atom's couplings add up to: Gd1 +1.10, Gd2 +2.33, Gd3 +1.64 meV. In such a sum each counts as positive where it favours this order. In the model, parallel spins lie 2.2 meV per spin above this order, with the structure held.", "Cooled in UppASD, the model ends in a spiral or canted state, 0.03 meV per spin below this order. That gain is 3.9% of the cooled state's energy. In that state the Gd1–Gd1 pairs at 3.83 Å that are opposed in this order have a mean cosine of −0.07, and the Gd1–Gd2 pairs at 3.92 Å that are parallel in this order have a mean cosine of +0.06.", "In a classical Monte Carlo (UppASD) the cooled state orders at 1.4 K, against 7.2 K in mean field. Since that state isn't the collinear order that was calculated, neither of its temperatures is given as a value.", "The remaining notes are on the crystal's structure and ground state.", "The crystal's relaxation moved far from the starting structure.", "The crystal lies 116 meV per atom above another structure of this formula, one from the Materials Project in space group C222_1.", "The magnetic order is undecided, since the lowest states are too close to rank with confidence.", "The gap depends on the order: in r²SCAN and on the same k-points, another state, with a net moment of 7.0 μB per formula unit, has a gap that is 0.12 eV narrower."]}, "run_times": {"this_property": ["r²SCAN single point, 18 runs (spin-polarised): from 18 s (22 atoms, 36 k-points) to 76 s (44 atoms, 18 k-points) on 16 vCPUs (Intel Xeon), summing to 11 min.", "r²SCAN single point, 4 runs (22 atoms, 36 k-points, spin-polarised): 62 to 82 s each on 4 vCPUs (Intel Xeon), summing to 4.9 min.", "UppASD, classical Heisenberg Monte Carlo temperature scan with the model's ground state (6 spins and 28 couplings per cell, supercells of some thousands of spins): 37 s on 16 vCPUs (AMD EPYC).", "Together these used 3.4 vCPU-hours."]}}